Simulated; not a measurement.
{"formula": "CsTa3O6(SeO3)2", "space_group": "P-3m1", "property": "large polarons", "method": {"name": "r²SCAN, by Fröhlich's model and Feynman's solution of it, from the band masses, the Born charges and the vibrations at Γ", "program": "dft", "known_error": "In our tests on six simple semiconductors and halides, the electrons' coupling lay within 20% of the value that follows from measurements in five (listed by Devreese, arXiv:cond-mat/0004497) and was half of it in CuCl (whose measured phonon we took from memory), and holes, edges of d or f bands and compounds of Pb, Bi or Po weren't tested."}, "notes": ["Spin–orbit coupling is left out. Where an edge is made of the levels of Ta or Se, other than s levels, it can change that carrier's mass severalfold, and the other values change with the mass.", "Masses are in electron masses, at the polar phonons' energy from each band edge, and α is the Fröhlich coupling. The model leaves out short-range forces, which can trap a carrier whatever its α.", "The remaining notes are on the crystal's structure and ground state.", "In a wide-gap oxide of Ti, V, Nb, Ta, Mo or W, the gap in r²SCAN is typically 0 to 15% below the measured edge of absorption, by our tests."], "caution": "Some of these results are doubtful; see the notes after them.", "structure": {"cell": {"a": 5.549, "c": 10.662}, "sites": [["Cs", "1a", 0, 0, 0], ["Ta", "1b", 0, 0, 0.5], ["Ta", "2d", "1/3", "2/3", 0.3016], ["Se", "2d", "1/3", "2/3", 0.7501], ["O", "6i", 0.1658, 0.8342, 0.3918], ["O", "6i", 0.4925, 0.5075, 0.8233]], "relaxed_in": "r²SCAN", "starting_structure": "a measured one from the Crystallography Open Database"}, "values": {"electron_frohlich_coupling": null, "electron_polaron_binding_meV": null, "electron_polaron_mass_m_e": null, "hole_frohlich_coupling": null, "hole_polaron_binding_meV": null, "hole_polaron_mass_m_e": null, "mean_longitudinal_polar_phonon_meV": null}, "ground_state": {"method": "r²SCAN", "program": "dft", "energy_above_hull_meV_per_atom": 0, "magnetic_order": "none"}, "notes_on_the_results": {"notes": ["A vibration at Γ is too near zero to tell whether the crystal would distort. It lies at 21i cm⁻¹, and its kinetic energy is 100% O.", "ε∞ is 3.83. What follows is for the undistorted crystal, and leaves out any vibration that stays imaginary with the long wave's own field. By the others, 1/ε∞ − 1/ε₀, as a mean over directions, is 0.235. The longitudinal polar modes that screen most lie between 26 and 116 meV. One mean stands for them only roughly. Of all this, only ε∞ counts as a value.", "Electrons, at Γ: the conductivity mass is 1.1, and α uses ⟨√m⟩² = 1.4. Summed over the polar modes, α is 4.45, and with a mean phonon of 58 meV the length √(ħ/2mω) is 6.9 Å. The polaron is bound by 278 meV, and its mass is 6.2. With the band's anisotropy, the coupling is taken to add to the polaron's mass as α = 5.72 would in a round band. By direction and band, the masses run from about 0.69 to 8.0 or more, so one mass stands for them only roughly. The polaron's mass is unsure, since at so strong a coupling it rises steeply with any error in α, and the carrier may trap itself. Another valley at M, 0.13 eV further from the gap, is left out. None of these numbers for the electrons counts as a value, since the crystal may distort.", "Holes, at Γ: the conductivity mass is 2.3, and α uses ⟨√m⟩² = 3.0. Summed over the polar modes, α is 6.56, and with a mean phonon of 59 meV the length √(ħ/2mω) is 4.7 Å. The polaron is bound by 439 meV, and its mass is 88. With the band's anisotropy, the coupling is taken to add to the polaron's mass as α = 8.23 would in a round band. By direction and band, the masses run from about 1.5 to 14 or more, so one mass stands for them only roughly. The polaron's binding and mass are unsure, since so strongly coupled a carrier may well trap itself and hop, which a large polaron's model doesn't describe. None of these numbers for the holes counts as a value, since the crystal may distort."]}, "run_times": {"this_property": ["r²SCAN DFPT Γ-point phonons, permittivity and Born charges with their ground state (18 atoms, 48 k-points, further k-points of its own for the field's response): 40 s on 16 vCPUs (AMD EPYC).", "r²SCAN single point with band energies (18 atoms, 48 k-points, bands at 56 k-points): 11 s on 16 vCPUs (AMD EPYC).", "r²SCAN single point with band energies, 3 runs (18 atoms, 48 k-points, bands at 16 k-points): 8 to 11 s each on 4 vCPUs (AMD EPYC), summing to 28 s.", "Together these used 15 vCPU-minutes."]}}